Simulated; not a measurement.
{"formula": "Ca3In2As4", "space_group": "Pnnm", "property": "point defect", "of": {"defect": "Ca on In's site"}, "method": {"name": "r²SCAN+rVV10 supercell at one k-point, searched from several starting structures in PBEsol, corrected for its size, and set against HSE06's band edges", "program": "VASP 6.6.1, with our DFT code for the band edges and the permittivity, and pydefect 0.10.1 for the correction"}, "notes": ["Charges from +1 to −1 were calculated, in a supercell of 72 atoms whose images lie 10.9 Å apart. There, at one mean-value k-point, away from Γ, VASP relaxed eight defect structures with PBEsol, and then, with r²SCAN+rVV10, the best at each charge that the defect held. A relaxation stops, often at its first step in the second functional, once it is predicted to gain under 4 meV more in the first or 8 meV in the second, and that gain is counted. One that runs out of steps may have up to 50 meV left. The size correction (after Kumagai and Oba) uses a static permittivity of 16 to 24 by axis.", "Only the nearest neighbours are listed, so longer bonds may be left out."], "caution": "The crystal's structure or ground state is in some doubt; see the notes after the results.", "values": {"host_band_gap_eV": 0.88, "stable_charges": [0, -1], "transition_levels": [{"charges": "0/-1", "above_valence_band_eV": 0.01, "below_conduction_band_eV": 0.86, "kind": "shallow acceptor"}], "formation_energy_with_fermi_level_at_valence_band_top_eV": {"0": 0.98, "-1": 0.99}, "formation_energy_with_fermi_level_in_mid_gap_eV": 0.55, "growth_for_these_energies": {"favours_the_defect": "most", "chemical_potentials_from_elements_at_0_K_eV": {"Ca": -2.17, "In": -0.56}, "in_equilibrium_with": ["solid Ca₅In₂As₆ (structure by analogy)", "solid Ca₃InAs₃ (structure by analogy)"]}, "opposite_growth": {"chemical_potentials_from_elements_at_0_K_eV": {"Ca": -2.42, "In": -0.39}, "in_equilibrium_with": ["solid CaIn₂As₂ (structure by analogy)", "solid InAs from the Materials Project"], "adds_to_formation_energy_eV": 0.41}}, "structure": {"cell": {"a": 6.606, "b": 16.095, "c": 4.314}, "sites": [["Ca", "2a", 0, 0, 0], ["Ca", "4g", 0.2779, 0.1954, 0], ["In", "4g", 0.14, 0.4117, 0], ["As", "4g", 0.2289, 0.827, 0], ["As", "4g", 0.2576, 0.5708, 0]], "relaxed_in": "r²SCAN+rVV10", "starting_structure": "a calculated one from the Materials Project"}, "ground_state": {"method": "r²SCAN+rVV10", "program": "our DFT code", "energy_above_hull_meV_per_atom": 0, "magnetic_order": "none"}, "notes_on_the_results": {"notes": ["Aligned by the mean electrostatic potential, HSE06's valence-band top lies 0.13 eV below r²SCAN+rVV10's, and its conduction-band bottom 0.10 eV above r²SCAN+rVV10's, whose gap is 0.65 eV with the supercell's settings. Unless it is said below, a deep level stays put while those edges move, so its depth changes by that edge's shift.", "The level (0/−1) is shallow: no deeper state of its hole was found by a search that began in PBEsol, and a hydrogen-like model with a calculated band mass of 0.27 free-electron masses binds it by roughly 0.01 eV.", "At a charge of −1, it has 4 As at 2.81 to 2.84 Å and 1 In at 3.31 Å, where In had 4 As at 2.64 to 2.69 Å and 1 In at 3.39 Å.", "The remaining notes are on the crystal's structure and ground state.", "Learned potentials relaxed some other structures of this formula and put them higher, and DFT didn't calculate them, so one may still be lower.", "At its size, the gap in r²SCAN+rVV10 is typically 20 to 40% too narrow, by our tests, and can be under half the real one."], "on_the_method": {"known_error": "This sort of defect wasn't checked systematically, but donors' levels deeper than 0.1 eV were 0.4 eV from measured ones on average, and anion vacancies' 0.6 eV; formation energies were 0.5 eV off for Schottky and Frenkel pairs, nearly all in halides, and a like calculation of neutral oxygen vacancies was 0.8 eV off."}}, "run_times": {"this_property": ["Our DFT code, r²SCAN single point, 2 runs (18 atoms): 15 s (24 k-points) and 22 s (84 k-points) on 4 vCPUs (AMD EPYC).", "Our DFT code, r²SCAN single point with band energies (18 atoms, 48 k-points, bands at 90 k-points): 24 s on 16 vCPUs (AMD EPYC).", "Our DFT code, r²SCAN single point with band energies (18 atoms, 48 k-points, bands at 4 k-points): 20 s on 4 vCPUs (AMD EPYC).", "Our DFT code, HSE06 single point with band energies (18 atoms, 32 k-points, bands at 1 k-point): 1.9 min on 32 vCPUs (Intel Xeon).", "Our DFT code, r²SCAN single point with band energies (18 atoms, 64 k-points, bands at 4 k-points): 21 s on 4 vCPUs (AMD EPYC).", "Our DFT code, r²SCAN DFPT Γ-point phonons, permittivity and Born charges with their ground state (18 atoms, 84 k-points, further k-points of its own for the field's response): 8.8 min on 16 vCPUs (Intel Xeon).", "pydefect, finite-size charge corrections, 8 runs: 2 to 3 s each on 4 vCPUs (AMD EPYC), summing to 21 s.", "Its runs, timed or not, include those on the perfect crystal, and any on an element, but not those behind its hull of competing phases."]}}